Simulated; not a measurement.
{"formula": "Y4Cu3O4S4", "space_group": "I-42m", "property": "optical response and colour of a metal", "method": {"name": "r²SCAN", "program": "dft", "known_error": "In our tests on 21 metals, its reflectance near 633 nm missed the measured one by 4 percentage points in the median, but by 19 to 28 in copper, TiN and AuAl₂, and in an earlier test by 38 in VN."}, "notes": ["The spectrum is that of independent particles, without local fields or spin–orbit coupling. The free electrons' damping isn't calculated, but taken as 0.1 eV. The transitions between bands are smeared by 0.1 eV, and their lifetimes, which would smooth peaks and dips, are left out.", "A reflectance is a flat surface's at normal incidence, and the colour is that of its mirror reflection in daylight. They and ε are means over polarisations. The film is free-standing and has that mean ε, and the sunlight is AM1.5G. The sphere is far smaller than the wavelength, and a value for a range is a mean over photon energy. The dip is the lowest clear local minimum from 390 to 750 nm, and its place is only rough.", "r²SCAN puts the filled d bands of Cu too high, so any transitions from them begin too low, in a true metal by some tenths of an eV.", "The lowest plasmon is taken as the first energy at which ε₁ rises through zero with an ε₂ under 2, or under 5 if that zero is sharp. The strongest peak of energy loss can lie far higher."], "values": {"unscreened_plasma_energy_of_free_electrons_eV": 1.49, "least_unscreened_plasma_energy_over_polarisations_eV": 0.83, "polarisation_of_plasmon_and_onset": "across c", "lowest_plasmon_eV": 0.88, "interband_onset_eV": null, "width_of_clear_window_above_plasmon_eV": 0.87, "reflectance_percent": {"450 nm": 19, "550 nm": 15, "633 nm": 19, "650 nm": 19}, "permittivity_at_633_nm": {"ε1": 5.4, "ε2": 2.2}, "dip_in_reflectance": {"wavelength_nm": 570, "reflectance_percent": 14}, "interband_ε2": {"0.5 eV": 5.6, "0.75 eV": 0.29, "1 eV": 0.52, "1.25 eV": 0.49, "1.5 eV": 0.79, "2 eV": 2.1, "3 eV": 0.24, "5 eV": 5.2}, "colour_CIELAB": {"L*": 46, "a*": 5, "b*": -6, "C*": 8}, "sunlight_absorbed_by_an_opaque_piece_percent": 80, "daylight_through_a_10_nm_film_percent": 87, "width_of_hyperbolic_range_eV": 0.13, "absorption_of_a_small_sphere_in_water_um2_per_um3": {"400 to 700 nm": 2.2, "700 to 1350 nm": 1.8}, "mean_interband_ε2_from_800_to_2500_nm": 0.84}, "structure": {"cell": {"a": 5.374, "c": 16.507}, "sites": [["Y", "8i", 0.2475, 0.2475, 0.1809], ["Cu", "2a", 0, 0, 0], ["Cu", "4c", 0, 0.5, 0], ["O", "4d", 0, 0.5, 0.25], ["O", "4e", 0, 0, 0.2519], ["S", "8i", 0.2508, 0.2508, 0.4164]], "relaxed_in": "r²SCAN", "starting_structure": "a guess, made by putting other elements into another crystal's structure, and relaxing or resizing it with learned potentials"}, "ground_state": {"method": "r²SCAN", "program": "dft", "energy_above_hull_meV_per_atom": 64, "magnetic_order": "none"}, "notes_on_the_results": {"notes": ["The free electrons' plasma energy is 1.49 eV (1.7 across c and 0.8 along c). The plasmon is given for light polarised across c, where the crystal conducts best. With the transitions between bands, the lowest plasmon lies at 0.88 eV, where that polarisation's ε₁ rises through zero and ε₂, with the free electrons' part, is 0.79. By axis, the lowest plasmons are: 0.88 eV across c and 0.68 eV along c.", "Up to 8 eV, the mean ε₂ of the transitions between bands has local peaks of 0.93 at 1.4 eV, 2.2 at 2.0 eV and 6.2 at 4.6 eV. For light polarised across c, the ε₂ of the transitions between bands is already over 1 at 0.3 eV, the lowest energy that is looked at, so no onset is given. But it falls under 1 higher up. Counting only energies below 5 eV, it stays there longest from 2.16 eV, and that stretch ends at 3.49 eV. It stays under 1 from the plasmon up to 1.75 eV, which is a clear window of 0.87 eV.", "At 633 nm, depending on the polarisation, it reflects 20% across c and 17% along c, a contrast of 2 points by the unrounded values.", "Between 0.5 and 5 eV, a small sphere of it in water absorbs with its most prominent peak at 0.73 eV, where its cross-section for each volume is 48 μm² per μm³ and ε is −3.5 + 1.1i for the polarisation that absorbs most. The sphere's plasmon needs ε₁ near −3.5 and a small ε₂.", "From 0.70 eV to 0.83 eV the crystal is hyperbolic: ε₁ is negative for one polarisation and positive for another, and in both larger in size than ε₂. The loss matters least at 0.73 eV, where ε is −3.5 + 1.1i across c and 1.2 + 0.39i along c. Its lower end is set by the positive ε₁, and just beyond it ε is 0.18 + 0.45i along c. Its upper end is set by the negative ε₁, and just beyond it ε is −0.74 + 0.84i across c."]}, "run_times": {"this_property": ["r²SCAN single point with independent-particle optics (15 atoms, 243 k-points, 167 bands, k·p interpolation between the k-points): 1.9 min on 4 vCPUs (AMD EPYC)."]}}